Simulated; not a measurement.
{"material": "perovskite SrZrO₃ with 2 Sn for Zr in 8 formula units, with its cations in a quasi-random order, stress-free", "wanted": "its permittivity, soft modes and gap, as a capacitor's dielectric", "series": ["perovskite SrMO₃ with 2 Sn for M in 8 formula units, with its cations in a quasi-random order, stress-free: M changes", "perovskite SrZrO₃ with 2 M for Zr in 8 formula units, with its cations in a quasi-random order, stress-free: M changes", "perovskite SrZrO₃ with n times 1 Sn for Zr, with its cations in a quasi-random order, stress-free: the share changes", "perovskite AZrO₃ with 2 Sn for Zr in 8 formula units, with its cations in a quasi-random order, stress-free: A changes"], "method": "Plane-wave PAW DFT in VASP 6.6.1 (a patched build, r10), at 0 K and without spin, in a neutral periodic cell, Sr₈Zr₆Sn₂O₂₄. It has a cutoff of 600 eV, mostly the GW potentials, a correction for Pulay stress, and 8 k-points, moved a quarter of a step off Γ. Its cations' order is the one in that cell whose pair correlations are nearest to a random alloy's. The learned potential PET-MAD searched for distortions from 34 shaken starts, and PBEsol relaxed its lowest 2 minima and went on from the lowest. As the cell repeats, its added Sn atoms form endless rows of sites under 4 Å apart. Each functional relaxed the atoms and the lattice itself, and went on downhill wherever a vibration at Γ was unstable, alone or with a strain, whose stiffness was taken from the learned potential. So only distortions with this cell's period were tried. Force constants are by central differences: along all 117 directions in PBEsol, and along the soft and polar ones (16 in r²SCAN+rVV10 and 19 in the LDA) in the others, with PBEsol's between the rest. Optical permittivities and Born charges are by perturbation theory, which VASP doesn't have for meta-GGAs. So each permittivity that is labelled r²SCAN+rVV10 has that functional's structure and forces, but PBEsol's optical part and Born charges on that structure. For fields of 1 MV/cm, the atoms are relaxed at fixed strain under the field's forces on their zero-field Born charges, with the symmetry that the field leaves. Gaps are on a finer mesh through Γ. A hybrid's is for the r²SCAN+rVV10 structure, as PBEsol's gap there plus the hybrid's change from it on a coarse mesh. The dielectric-dependent hybrid is PBE0 with its share of exact exchange set to 1 over PBEsol's mean optical permittivity there.", "definitions": "Permittivities are relative and at fixed strain, for one domain with classical ions at 0 K, and have no part from moving walls, hopping defects or carriers. a, b and c are the conventional axes of the ideal perovskite structure, as this cell deforms them. Where it shears them, values along a, b and c are along the three perpendicular directions that lie nearest to them. A mean is a third of the trace. A numerical range is for every force constant being 0.1 eV/Å² stiffer or softer, and a permittivity is given as over a value where a direction that carries a dipole is too flat to resolve. The permittivity between two fields is the change in electric displacement over the change in field, each applied to the relaxed cell. An axis's soft mode is the lowest transverse vibration that gives at least a tenth of the ions' permittivity along it, or else the one that gives most. Where several give about a tenth, a slight change in the forces can change which that is. A negative frequency is an imaginary one. A polar distortion is one that allows a polarisation which the ions on their ideal sites wouldn't, and may be only a dopant's off-centring. Shifts are from the nearest ideal sites, less the anions' mean shift. Their polarisation has no part from the electrons, and includes that of the atoms that move around a dopant or vacancy, which isn't ferroelectricity. Space groups hold within 0.012 Å, and coordinations are Hoppe's effective ones. A cell's framework is the bonds of the cations on Zr's sites, up to 1.3 times each one's mean length. The cell counts as its phase while it keeps most of the ideal framework's bonds, gains few others, and keeps roughly its shape, so it may be tilted, distorted, or rebuilt around a dopant.", "known_errors": ["Against measurements, where the first method is judged by marks that were set beforehand. In these checks alone, a cell with any polar distortion counts as having a 1/ε of 0, since none of the measured crystals is ferroelectric.", "1/ε of zirconates, hafnates, scandates and like perovskites at room temperature, in r²SCAN+rVV10, PBEsol and the LDA: 22 values are off by a mean 10%, 13% and 11%, or with signs −2.5%, −8% and −2.3% (mark 20%). That passes.", "1/ε between undoped oxides or their axes, in r²SCAN+rVV10, PBEsol and the LDA: 20 changes are off by 23%, 24% and 26% of their mean size (mark 50%); the sign is right in 20, 20 and 20 of 20 (mark 80%). That passes. Scored again afterwards, with each polar cell's own permittivity: 20 changes are off by 24%, 26% and 26% of their mean size; the sign is right in 20, 19 and 20 of 20.", "1/ε with doping or alloying, in rutile, perovskites and MgO, where Al in rutile has only a sign, in r²SCAN+rVV10, PBEsol and the LDA: 7 changes are off by 132%, 122% and 136% of their mean size (mark 50%); the sign is right in 8, 5 and 7 of 10 (mark 80%). That misses. Scored again afterwards, with each polar cell's own permittivity: 7 changes are off by 62%, 72% and 63% of their mean size; the sign is right in 8, 6 and 7 of 10.", "The permittivity in a field has no check against measurements for such oxides.", "Undoped oxides' soft modes at room temperature, in r²SCAN+rVV10, PBEsol and the LDA: 11 values are off by a mean 17%, 27% and 15%, or with signs −14%, −27% and −9% (mark 15%). That misses.", "Undoped oxides' lattice constants at room temperature, in r²SCAN+rVV10, PBEsol and the LDA: 12 values are off by a mean 0.2%, 0.3% and 1.2%, or with signs −0.2%, −0.3% and −1.2% (mark 0.5%). That passes.", "Undoped oxides' optical permittivity, which for the first method is PBEsol's on its structure, in r²SCAN+rVV10, PBEsol and the LDA: 7 values are off by a mean 15%, 16% and 15%, or with signs 15%, 16% and 15% (mark 10%). That misses.", "Undoped oxides' gaps, mostly optical ones, in HSE06, the dielectric-dependent hybrid, r²SCAN+rVV10, PBEsol and the LDA: 18 values are off by a mean 8%, 6%, 29%, 42% and 40%, or with signs −2.6%, 3.0%, −29%, −42% and −40% (mark 10%); 11 changes are off by 38%, 20%, 38%, 48% and 43% of their mean size (mark 50%); the sign is right in 10, 11, 10, 9 and 10 of 11 (mark 80%). That passes.", "A ferroelectric cell's permittivity is that of one frozen domain. So a dopant or strain that makes it more polar can lower it here, and yet raise it at room temperature, by bringing the Curie point nearer. No such permittivity has a check against measurements.", "A finer k-mesh moved a soft mode's force constant by up to 0.1 eV/Å² in rutile, anatase and SrTiO₃, which is about 3% of a permittivity of 100, and 30% of one of 1,000. Equivalent axes can differ by as much. Four cases were repeated whole on finer meshes, which moved their gaps by under 1%.", "In the first 63 repeats in Quantum ESPRESSO, with other potentials, PBEsol's 1/ε differed by a median 3%. Soft crystals differed more: KTaO₃'s permittivity was about 330 here and 2,500 there, and BaO's 109 and 75.", "A doped cell is one arrangement, and not an average over them. So the arrangement, and the cell's shape, can decide the sign of a change, and of a trend with the share.", "The learned potential slightly favours polar forms. Of the first 135 cells that were searched again from another seed, two ended lower, by 1 and 4 meV per formula unit. "], "static_permittivity_along_a_b_c": {"r²SCAN+rVV10": [26.5, 26.6, 30.1], "PBEsol": [27.9, 28.0, 32.9], "LDA": [25.4, 25.1, 29.3]}, "mean_static_permittivity": {"r²SCAN+rVV10": 27.8, "PBEsol": 29.6, "LDA": 26.6}, "principal_static_permittivities": {"r²SCAN+rVV10": [24.6, 28.5, 30.1], "PBEsol": [26.1, 29.8, 32.9], "LDA": [23.7, 26.8, 29.3]}, "optical_permittivity_along_a_b_c": {"PBEsol on the r²SCAN+rVV10 structure": [4.57, 4.57, 4.54], "PBEsol": [4.58, 4.58, 4.54], "LDA": [4.56, 4.55, 4.52]}, "along c (the most polarisable axis in PBEsol)": {"static_permittivity's_numerical_range": {"r²SCAN+rVV10": [29.3, 31.0], "PBEsol": [31.9, 34.0], "LDA": [28.5, 30.2]}, "permittivity_between_fields_of_±1_MV_per_cm": {"r²SCAN+rVV10": 30.1, "PBEsol": 33.5, "LDA": 29.5}, "polarisation_gained_in_each_field_uC_per_cm2": {"r²SCAN+rVV10": [2.58, 2.58], "PBEsol": [2.87, 2.87], "LDA": [2.52, 2.52]}, "energy_stored_in_each_field_J_per_cm3": {"r²SCAN+rVV10": [1.29, 1.29], "PBEsol": [1.45, 1.45], "LDA": [1.26, 1.26]}}, "soft_mode_along_a_b_c_per_cm": {"r²SCAN+rVV10": [145, 145, 122], "PBEsol": [142, 142, 115], "LDA": [152, 152, 120]}, "its_share_of_the_ions'_permittivity": {"r²SCAN+rVV10": [0.1, 0.16, 0.18], "PBEsol": [0.11, 0.14, 0.23], "LDA": [0.11, 0.14, 0.18]}, "the_cell's_lowest_and_highest_optical_vibration_per_cm": {"PBEsol": [69, 774]}, "gap_eV": {"r²SCAN+rVV10": 4.32, "PBEsol": 3.57, "LDA": 3.81, "HSE06": 5.36, "dielectric-dependent hybrid": 5.81}, "dielectric-dependent_hybrid's_share_of_exact_exchange": 0.219, "space_group": {"r²SCAN+rVV10": "P2_1/m", "PBEsol": "P2_1/m", "LDA": "P2_1/m"}, "a_b_c_A": {"r²SCAN+rVV10": [4.085, 4.086, 4.083], "PBEsol": [4.079, 4.081, 4.075], "LDA": [4.044, 4.046, 4.038]}, "angles_deg": {"r²SCAN+rVV10": [90.0, 90.0, 90.3], "PBEsol": [90.0, 90.0, 90.4], "LDA": [90.0, 90.0, 90.5]}, "volume_per_formula_unit_A3": {"r²SCAN+rVV10": 68.16, "PBEsol": 67.82, "LDA": 66.09}, "mean_polar_shift_of_Zr_along_a_b_c_A": {"r²SCAN+rVV10": [0.0, 0.0, 0.0], "PBEsol": [0.0, 0.0, 0.0], "LDA": [0.0, 0.0, 0.0]}, "mean_angle_at_the_anions_that_join_octahedra_deg": {"r²SCAN+rVV10": 156.6, "PBEsol": 155.7, "LDA": 155.0}, "what_explains_them_in_r²SCAN+rVV10": {"by_element": {"Sr": {"mean_bond_A": 2.678, "shortest_bond_A": 2.494, "coordination": 8.0, "largest_shift_A": 0.19, "mean_PBEsol_born_charge_along_a_b_c_e": [2.53, 2.52, 2.46]}, "Sn": {"mean_bond_A": 2.067, "shortest_bond_A": 2.06, "coordination": 6.0, "largest_shift_A": 0.0, "mean_PBEsol_born_charge_along_a_b_c_e": [4.54, 4.61, 4.38]}, "Zr": {"mean_bond_A": 2.092, "shortest_bond_A": 2.085, "coordination": 6.0, "largest_shift_A": 0.0, "mean_PBEsol_born_charge_along_a_b_c_e": [5.8, 5.77, 5.95]}, "O": {"largest_shift_A": 0.48, "mean_PBEsol_born_charge_along_a_b_c_e": [-2.67, -2.67, -2.67]}}, "framework's_bonds": {"ideal": 48, "lost": 0, "new": 0}, "valence_edge": {"over_the_mean_potential_at_the_oxygen_cores_eV": 121.57, "elements'_shares": {"O": 0.96}}, "conduction_edge": {"over_the_mean_potential_at_the_oxygen_cores_eV": 125.9, "elements'_shares": {"O": 0.39, "Sn": 0.35, "Zr": 0.21, "Sr": 0.05}}}, "changes": {"from": "perovskite SrZrO₃, stress-free", "1000 over the mean static permittivity": {"r²SCAN+rVV10": 6.9, "PBEsol": 7.0, "LDA": 7.1, "methods_agree_on_the_sign": "yes"}, "the permittivity between fields of ±1 MV/cm along the most polarisable axis": {"r²SCAN+rVV10": -5.8, "PBEsol": -5.9, "LDA": -5.6, "methods_agree_on_the_sign": "yes"}, "the gap, in eV": {"r²SCAN+rVV10": 0.02, "PBEsol": -0.19, "LDA": 0.01, "HSE06": 0.01, "dielectric-dependent hybrid": 0.04, "methods_agree_on_the_sign": "no"}}, "r²SCAN+rVV10_structure": {"cell_A": [[8.17, -0.02, 0.0], [-0.02, 8.173, 0.0], [0.0, 0.0, 8.166]], "fractional_positions": {"Sr": "0.0185 0.9935 0.0000; 0.9840 0.0135 0.5000; 0.0144 0.4815 0.0000; 0.9906 0.5157 0.5000; 0.5094 0.9843 0.0000; 0.4856 0.0185 0.5000; 0.5160 0.4865 0.0000; 0.4815 0.5065 0.5000", "Sn": "0.2500 0.2500 0.2500; 0.2500 0.2500 0.7500", "Zr": "0.2500 0.7500 0.2500; 0.2500 0.7500 0.7500; 0.7500 0.2500 0.2500; 0.7500 0.2500 0.7500; 0.7500 0.7500 0.2500; 0.7500 0.7500 0.7500", "O": "0.2764 0.2906 0.0000; 0.0022 0.2158 0.2170; 0.2837 0.0023 0.2172; 0.2236 0.2094 0.5000; 0.0022 0.2158 0.7830; 0.2837 0.0023 0.7828; 0.2007 0.7282 0.0000; 0.0004 0.7823 0.2937; 0.2163 0.4977 0.2828; 0.2993 0.7718 0.5000; 0.0004 0.7823 0.7063; 0.2163 0.4977 0.7172; 0.7110 0.2159 0.0000; 0.4978 0.2842 0.2830; 0.7165 0.0002 0.2932; 0.7890 0.2841 0.5000; 0.4978 0.2842 0.7170; 0.7165 0.0002 0.7068; 0.7810 0.8006 0.0000; 0.4996 0.7177 0.2063; 0.7835 0.4998 0.2068; 0.7190 0.6994 0.5000; 0.4996 0.7177 0.7937; 0.7835 0.4998 0.7932"}}, "run_times": ["a search with the learned potential PET-MAD, 3 runs (20 to 40 atoms): 63 to 118 s each on 16 vCPUs (AMD EPYC, Intel Xeon).", "PBEsol relaxation in VASP, 3 runs (40 atoms): 300 to 491 s each on 32 vCPUs (AMD EPYC, Intel Xeon).", "PBEsol forces on displaced atoms in VASP, 5 runs (40 atoms): 1,187 to 1,931 s each on 32 vCPUs (AMD EPYC, Intel Xeon).", "r²SCAN+rVV10 relaxation in VASP (40 atoms): 1,217 s on 32 vCPUs (AMD EPYC).", "PBEsol permittivity and Born charges by perturbation theory in VASP, 2 runs (40 atoms): 2,301 to 7,490 s each on 32 vCPUs (AMD EPYC, Intel Xeon).", "r²SCAN+rVV10 forces on displaced atoms in VASP, 3 runs (40 atoms): 1,181 to 1,259 s each on 32 vCPUs (AMD EPYC).", "r²SCAN+rVV10 relaxation under constant forces in VASP (40 atoms): 1,215 s on 32 vCPUs (AMD EPYC).", "r²SCAN+rVV10 levels on a fine mesh in VASP (40 atoms): 682 s on 32 vCPUs (Intel Xeon).", "PBEsol relaxation under constant forces in VASP (40 atoms): 338 s on 32 vCPUs (AMD EPYC).", "PBEsol levels on a fine mesh in VASP, 2 runs (40 atoms): 445 to 782 s each on 32 vCPUs (AMD EPYC, Intel Xeon).", "LDA relaxation in VASP (40 atoms): 349 s on 32 vCPUs (AMD EPYC).", "LDA forces on displaced atoms in VASP, 2 runs (40 atoms): 397 to 1,072 s each on 32 vCPUs (AMD EPYC, Intel Xeon).", "LDA permittivity and Born charges by perturbation theory in VASP (40 atoms): 2,872 s on 32 vCPUs (AMD EPYC).", "LDA relaxation under constant forces in VASP (40 atoms): 394 s on 32 vCPUs (AMD EPYC).", "LDA levels on a fine mesh in VASP (40 atoms): 578 s on 32 vCPUs (AMD EPYC).", "HSE06 single point in VASP, 3 runs (20 to 40 atoms): 479 to 1,354 s each on 32 vCPUs (AMD EPYC, Intel Xeon).", "dielectric-dependent hybrid single point in VASP (40 atoms): 919 s on 32 vCPUs (AMD EPYC).", "PBEsol relaxation in VASP, 4 runs (20 atoms): 110 to 254 s each on 16 vCPUs (AMD EPYC, Intel Xeon).", "PBEsol forces on displaced atoms in VASP, 4 runs (20 atoms): 511 to 1,072 s each on 16 vCPUs (AMD EPYC, Intel Xeon).", "r²SCAN+rVV10 relaxation in VASP, 2 runs (20 atoms): 648 to 877 s each on 16 vCPUs (AMD EPYC).", "PBEsol permittivity and Born charges by perturbation theory in VASP, 2 runs (20 atoms): 721 to 2,349 s each on 16 vCPUs (AMD EPYC).", "r²SCAN+rVV10 forces on displaced atoms in VASP, 5 runs (20 atoms): 715 to 982 s each on 16 vCPUs (AMD EPYC, Intel Xeon).", "LDA relaxation in VASP, 2 runs (20 atoms): 261 to 265 s each on 16 vCPUs (AMD EPYC).", "LDA forces on displaced atoms in VASP, 4 runs (20 atoms): 176 to 689 s each on 16 vCPUs (AMD EPYC).", "PBEsol levels on a fine mesh in VASP, 2 runs (20 atoms): 223 to 277 s each on 16 vCPUs (AMD EPYC)."]}